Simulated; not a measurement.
{"formula": "PbLu2Te4", "space_group": "P2/m", "property": "relaxed structure and formation energy", "method": {"name": "r²SCAN+rVV10", "program": "dft", "known_error": "On compounds with a large volume per atom in our tests, it missed measured formation enthalpies by 0.06 eV per atom and volumes by 1.7% on average. Its competing phases and elements may have used any of our builds. Put on one zero, their energies agreed within 0.13 meV per atom in nine of ten, but about one magnetic run in fifty ended in another state."}, "notes": ["A learned potential took the relaxation's first steps, and DFT finished it. No distortion of lower symmetry was looked for, except any that an order of spins or orbitals brings, so the crystal may be unstable against one.", "The values with spin–orbit coupling rest on a further run, with no atom moved. All the others leave it out. In our tests on four compounds of Pb, formation energies lay 0.12 eV per atom below measured enthalpies on average without the coupling, and 0.03 below with it.", "The hull is built from a list of measured and predicted phases of these elements, in the same method. Most of those were relaxed by a learned potential and then loosely by DFT, which in a few left the potential's cell as it was.", "Without spin–orbit coupling, which lowers free atoms of Tl, Pb, Bi and Po, the cohesive energy is too high.", "A label such as Lu1 counts that element's sites, in the structure's order.", "The formation energy is relative to fcc Pb, hcp Lu (ferromagnetic in r²SCAN+rVV10, unlike the real metal; the moments lower that metal by about 25 meV per Lu atom) and trigonal Te.", "Without spin–orbit coupling, the gap in r²SCAN+rVV10 of a compound of Pb, Bi or Po can be far wider than the real one, as it is in PbTe and Bi₂Te₃.", "With spin–orbit coupling a gap in r²SCAN+rVV10 is usually too narrow, so it needn't be nearer the real one than the gap without."], "structure": {"cell": {"a": 7.397, "b": 4.329, "c": 7.82, "beta": 107.68}, "sites": [["Pb", "1a", 0, 0, 0], ["Lu", "1f", 0, 0.5, 0.5], ["Lu", "1g", 0.5, 0, 0.5], ["Te", "2m", 0.2456, 0, 0.7294], ["Te", "2n", 0.2638, 0.5, 0.265]], "relaxed_in": "r²SCAN+rVV10", "before_relaxation": {"source": "a calculated one, made by putting other elements into a structure from the Materials Project or the Crystallography Open Database and relaxing it with the learned potential PET-OMat", "space_group": "P2/m", "cell": {"a": 7.473, "b": 4.365, "c": 7.947, "beta": 107.44}, "sites": [["Pb", "1a", 0, 0, 0], ["Lu", "1f", 0, 0.5, 0.5], ["Lu", "1g", 0.5, 0, 0.5], ["Te", "2m", 0.2427, 0, 0.7255], ["Te", "2n", 0.2643, 0.5, 0.2684]]}}, "values": {"formation_energy_eV_per_atom": -1.21, "energy_above_hull_meV_per_atom": 37, "cohesive_energy_eV_per_atom": 4.4, "band_gap_eV": 1.41, "gap_is_direct": false, "least_direct_gap_eV": 1.45, "density_g_per_cm3": 7.43, "volume_Å3_per_atom": 34.08, "magnetic_order": "none", "formation_energy_with_spin_orbit_eV_per_atom": -1.172, "band_gap_with_spin_orbit_eV": 0.91, "least_direct_gap_with_spin_orbit_eV": 1.01, "dimensions_of_bonding": 3, "is_polar": false, "nearest_neighbours_Å": {"Lu–Te": 2.97, "Pb–Te": 3.18}, "neighbours": {"Pb": "6 Te (2 at 3.18 and 4 at 3.21 Å) [PbTe₆ octahedron, angles 85 to 95°]", "Lu1": "6 Te (4 at 3.04 and 2 at 3.06 Å) [LuTe₆ octahedron]", "Lu2": "6 Te (2 at 2.97 and 4 at 3.03 Å) [LuTe₆ octahedron]", "Te1": "3 Lu (1 at 2.97 and 2 at 3.04 Å) and 1 Pb at 3.18 Å", "Te2": "3 Lu (2 at 3.03 and 1 at 3.06 Å) and 2 Pb at 3.21 Å"}, "lowest_mixture_of_other_formulas": [{"formula": "Lu2Te3", "space_group": "Fddd", "share_of_atoms": 0.714, "formation_energy_eV_per_atom": -1.55, "structure_is_from": "the Materials Project"}, {"formula": "PbTe", "space_group": "Fm-3m", "share_of_atoms": 0.286, "formation_energy_eV_per_atom": -0.489, "structure_is_from": "the Materials Project"}], "energy_above_that_mixture_meV_per_atom": 37}, "notes_on_the_results": {"notes": ["Through its 6 Te, Pb shares edges with 2 Pb and 6 Lu, and corners with 6 Lu. Through its 6 Te, Lu1 shares edges with 4 Pb and 6 Lu. Through its 6 Te, Lu2 shares edges with 2 Pb and 6 Lu, and corners with 6 Pb.", "Another structure of this formula, one built by analogy with a form of PbLu₂S₄, in space group Pnma, lies 9 meV per atom below the crystal. That structure has a formation energy of −1.219 eV per atom and 32.5 Å³ per atom, and is listed with 28 atoms in its primitive cell. On its own mesh of k-points, that structure's gap is 1.3 eV in r²SCAN+rVV10.", "No moments survive from a start with parallel spins.", "The band gap is indirect, from the zone-boundary point k = (0, 0, 0.5) to the zone-boundary point k = (0.5, 0.5, 0). The least direct gap lies at Γ. Here k is in the reciprocal axes of the conventional cell."]}, "run_times": {"relaxation_and_ground_state": ["The learned potential PET-MAD, first guess at the structure, which DFT may not use (7 atoms): 13 s on 4 vCPUs (AMD EPYC).", "r²SCAN+rVV10 single point, 3 runs (7 atoms): from 4 s (32 k-points) to 28 s (168 k-points) on 4 vCPUs, summing to 42 s.", "r²SCAN+rVV10 relaxation (7 atoms, 36 k-points, 6 steps): 14 s on 4 vCPUs (Intel Xeon 6975P-C).", "r²SCAN+rVV10 single point with band energies, 3 runs (7 atoms, 36 k-points): from 5 s (bands at 20 k-points) to 25 s (bands at 108 k-points) on 4 vCPUs, summing to 48 s.", "r²SCAN+rVV10+SOC single point with band energies (7 atoms, 32 k-points, bands at 11 k-points): 17 s on 4 vCPUs (Intel Xeon 6975P-C).", "r²SCAN+rVV10+SOC single point with band energies (7 atoms, 32 k-points, with a search for the band edges over many further k-points): 12 s on 16 vCPUs (AMD EPYC).", "Together these used 12 vCPU-minutes."]}}